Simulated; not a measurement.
{"formula": "Ga2S3", "space_group": "Cc", "property": "the electronic and static permittivities, Born charges and optical vibrations at Γ", "method": {"name": "the dielectric response, starting from the crystal as relaxed in RPBE", "program": "our DFT code", "run_in": "RPBE", "as_run": ["Our DFT code calculated the response to a field and the vibrations at Γ by perturbation theory in RPBE, for the relaxed crystal. The k-mesh may be coarse for the vibrations. It wasn't refined further, since a small error in their forces would change the static permittivity by under 4%."], "by_quantity": ["birefringence: RPBE, of the electrons alone, at long wavelengths; in size", "refractive index: RPBE, of the electrons alone, at long wavelengths"], "in_general": "Perturbation theory gives the electronic permittivity and, except in most magnets, the Born charges. Where it can't take the ground state's functional, another stands in. Harmonic vibrations give the ions' part. Against measurements, r²SCAN's electronic permittivity was typically 5% off (HSE06's 2%), at worst 31% high or 66% low, and the top frequency 3%. Across 120 crystals, r²SCAN's static permittivity was typically 4% off below 20, and 21% above. Our DFT code gives the electrons' response and force constants. A repeat uses VASP. Our own scripts take slopes where runs give only forces or Berry phases, impose symmetry and sum rules, find the modes, and apply Gonze and Lee's formulas."}, "notes": ["Our DFT code calculated the response to a field and the vibrations at Γ by perturbation theory in RPBE, for the relaxed crystal. The k-mesh may be coarse for the vibrations. It wasn't refined further, since a small error in their forces would change the static permittivity by under 4%."], "structure": {"cell": {"a": 11.729, "b": 6.69, "c": 7.22, "beta": 121.12}, "sites": [["Ga", "4a", 0, 0.0624, 0], ["Ga", "4a", 0.1599, 0.4014, 0.4885], ["S", "4a", 0.0374, 0.4055, 0.1064], ["S", "4a", 0.1952, 0.0973, 0.638], ["S", "4a", 0.3637, 0.4243, 0.1188]], "relaxed_in": "RPBE", "starting_structure": "a measured one from the Crystallography Open Database"}, "values": {"electronic_permittivity": 5.61, "static_permittivity": 10.2, "refractive_index": 2.368, "birefringence": 0.093, "lowest_optical_vibration_at_Γ_in_cm⁻¹": 71, "highest_vibration_at_Γ_without_the_longitudinal_shift_in_cm⁻¹": 377, "highest_vibration_at_Γ_with_the_longitudinal_shift_in_cm⁻¹": 403}, "notes_on_the_results": {"notes": ["Electronic permittivity ε∞, with the ions held: 5.64 along b, and from 5.37 to 5.81 in the plane of a and c, with a mean of 5.61. Well below the gap and above the vibrations, the mean gives a refractive index of 2.368, and the birefringence is 0.093.", "Born charges in e, as means over directions: Ga1 +2.73 (principal values +2.40, +2.59 and +3.20), Ga2 +2.71 (principal values +2.25, +2.72 and +3.18), S1 −1.93 (principal values −2.56, −2.33 and −0.91), S2 −1.62 (principal values −2.56, −1.22 and −1.08), S3 −1.89 (principal values −2.43, −2.36 and −0.89).", "Static permittivity, with the ions free and the cell held: 9.56 along b, and from 8.42 to 12.6 in the plane of a and c, with a mean of 10.2. Of the 4.57 that the ions add to the mean, 0.85 comes from the vibration at 82 cm⁻¹ (kinetic energy 66% S and 34% Ga) and 0.79 from that at 278 cm⁻¹ (73% S and 27% Ga). The lowest vibration that adds 0.1 or more is at 71 cm⁻¹ (53% Ga and 47% S), and adds 0.25. The polar vibrations' mean frequency, weighted by what each adds and taken over inverse squares, is 128 cm⁻¹.", "Optical vibrations at Γ, without the longitudinal shift, run from 71 to 377 cm⁻¹, and number 27. The lowest one's kinetic energy is 53% Ga and 47% S, and the highest one's 80% S and 20% Ga. With the field that a long polar wave brings, the highest frequency in any direction is 403 cm⁻¹, and that vibration's kinetic energy is 73% S and 27% Ga."]}, "run_times": {"this_calculation": ["Our DFT code, RPBE DFPT Γ-point phonons, permittivity and Born charges with their ground state (10 atoms, 4×4×4 k-mesh, 4×4×4 k-mesh for the density and further k-points of its own for the field's response): 38 s on 16 vCPUs (AMD EPYC)."]}}